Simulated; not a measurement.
{"formula": "Ti3O3N2", "space_group": "Cmcm", "property": "Seebeck coefficient against doping and temperature", "of": {"carriers": "electrons"}, "method": {"name": "Boltzmann equation at a constant relaxation time, on r²SCAN's bands with spin–orbit coupling", "program": "The DFT code and BoltzTraP2 26.3.1", "known_error": "In our only tests with gaps over 1 eV in r²SCAN, on three oxides and TiCoSb, whose gaps reach 2.2 eV, it fell short of all 14 measured coefficients, typically by a third. Our checks add no k-points between the lines that a note describes, so a value can occasionally be off by several times what they show, above all where many bands cross near an edge, as in a supercell."}, "notes": ["Each mass is that of one parabolic band with as many electrons and the same conductivity or Seebeck coefficient.", "The values without an axis are for grains of all orientations side by side.", "While one sign of carrier conducts, the coefficient depends on how the relaxation time changes with energy, and not on its length. The second set of values has scattering in proportion to the density of states, which in doped crystals missed measurements by more, nearly always falling short, and sometimes had the wrong sign.", "The highest power factor is sought among the dopings of 10¹⁷ to 10²¹ per cm³ that give the coefficient the carriers' own sign, and leave the Fermi level within 0.5 eV of the gap.", "Doping only moves the Fermi level in the static crystal's bands, which is crude at 10²¹ per cm³. Phonon drag and polarons are left out, and whether the crystal can be so doped or so heated isn't calculated.", "The remaining notes are on the crystal's structure and ground state.", "The gap in r²SCAN is typically 20 to 30% too narrow, by our tests."], "values": {"net_doping_per_cm3": [1e+18, 1e+19, 1e+20, 1e+21], "seebeck_coefficient_microvolt_per_K": {"300 K": [-569, -372, -193, -65], "600 K": [-677, -479, -286, -115], "900 K": [-731, -532, -336, -151]}, "seebeck_coefficient_with_scattering_by_density_of_states_microvolt_per_K": {"300 K": [-497, -301, -123, -41], "600 K": [-604, -406, -217, -76], "900 K": [-666, -468, -273, -102]}, "seebeck_coefficient_by_axis_microvolt_per_K": {"a": {"300 K": [-571, -375, -196, -67], "600 K": [-680, -482, -288, -116], "900 K": [-731, -533, -336, -150]}, "b": {"300 K": [-541, -344, -161, -70], "600 K": [-654, -457, -266, -125], "900 K": [-729, -531, -337, -170]}, "c": {"300 K": [-574, -378, -201, -57], "600 K": [-677, -479, -285, -107], "900 K": [-730, -532, -335, -152]}}, "conductivity_over_relaxation_time_1e18_per_ohm_m_s": {"300 K": [0.025, 0.25, 2.4, 21], "600 K": [0.022, 0.22, 2.2, 20], "900 K": [0.02, 0.2, 2.0, 18]}, "conductivity_over_relaxation_time_by_axis_1e18_per_ohm_m_s": {"a": {"300 K": [0.057, 0.56, 5.5, 50], "600 K": [0.052, 0.52, 5.1, 47], "900 K": [0.047, 0.47, 4.6, 42]}, "b": {"300 K": [0.0077, 0.076, 0.67, 3.9], "600 K": [0.0054, 0.054, 0.51, 4.1], "900 K": [0.0046, 0.046, 0.45, 4.0]}, "c": {"300 K": [0.01, 0.1, 1.0, 9.4], "600 K": [0.0095, 0.095, 0.94, 8.3], "900 K": [0.0085, 0.085, 0.84, 7.4]}}, "undoped_seebeck_coefficient_microvolt_per_K": {"900 K": -58}, "undoped_seebeck_coefficient_with_scattering_by_density_of_states_microvolt_per_K": {"900 K": 457}, "undoped_seebeck_coefficient_by_axis_microvolt_per_K": {"a": {"900 K": -532}, "b": {"900 K": 613}, "c": {"900 K": 548}}, "undoped_conductivity_over_relaxation_time_1e18_per_ohm_m_s": {"900 K": 6.2e-05}, "undoped_conductivity_over_relaxation_time_by_axis_1e18_per_ohm_m_s": {"a": {"900 K": 0.00011}, "b": {"900 K": 3e-05}, "c": {"900 K": 5.1e-05}}, "undoped_carriers_of_each_sign_per_cm3": {"900 K": 1600000000000000.0}, "fermi_level_above_the_conduction_band_bottom_eV": {"300 K": [-0.1, -0.04, 0.03, 0.17], "600 K": [-0.27, -0.15, -0.02, 0.15], "900 K": [-0.46, -0.28, -0.1, 0.12]}, "conductivity_mass_in_electron_masses": {"300 K": [1.1, 1.1, 1.2, 1.3], "600 K": [1.3, 1.3, 1.3, 1.4], "900 K": [1.4, 1.4, 1.4, 1.6]}, "seebeck_mass_in_electron_masses": {"300 K": [1.8, 1.8, 1.9, 2.2], "600 K": [2.1, 2.1, 2.1, 2.1], "900 K": [2.1, 2.1, 2.1, 2.1]}, "highest_power_factor_over_relaxation_time_1e10_W_per_m_K2_s": {"300 K": 11, "600 K": 28, "900 K": 41}, "doping_at_that_power_factor_per_cm3": {"300 K": 4e+20, "600 K": 6e+20, "900 K": 8e+20}, "seebeck_coefficient_at_that_power_factor_microvolt_per_K": {"300 K": -112, "600 K": -152, "900 K": -166}, "gap_of_these_bands_eV": 1.86}, "structure": {"cell": {"a": 3.814, "b": 9.749, "c": 9.833}, "sites": [["Ti", "4c", 0, 0.1992, 0.25], ["Ti", "8f", 0, 0.1433, 0.5528], ["O", "4c", 0, 0.7511, 0.25], ["O", "8f", 0, 0.0449, 0.118], ["N", "8f", 0, 0.3071, 0.0772]], "relaxed_in": "r²SCAN", "starting_structure": "a calculated one from the Materials Project"}, "ground_state": {"method": "r²SCAN", "program": "dft", "energy_above_hull_meV_per_atom": 14, "magnetic_order": "none"}, "notes_on_the_results": {"notes": ["The bands have a gap of 1.86 eV, against a gap of 1.86 eV without spin–orbit coupling.", "Within 0.3 eV of their bottom, the conduction bands have minima at the zone-boundary point k = (0, 1, 0) (one valley). Here k is in the reciprocal axes of the conventional cell. Valleys with a barrier of under 15 meV between them count as one. Where two bands cross, the interpolation can make the crossing look like a valley.", "The sums count the calculated bands' states within 1.2 eV of the band edges, with BoltzTraP2's limit on the Fermi function's argument (fd._FD_XMAX) set to 60. For the second set, our script finds the mean squared velocity at each energy in bins of 0.005 meV, on up to eight randomly shifted k-meshes.", "BoltzTraP2 interpolated the bands from 363 k-points that symmetry leaves distinct, and misses further points near the edges by about 1 meV. The crystal's lattice planes lie up to 9.8 Å apart, so each k-point near a band edge was put on a line of 12 across the zone, at right angles to those planes. As a check, the sums were repeated with lines of half as many, and with a Fourier series that is smoother from one line to the next, each time with other random shifts. That changes the given tables of Seebeck coefficients and conductivities by 5% or less, with a coefficient's size taken as at least 86 μV/K and at most 500.", "The undoped values hang on the gap, and the coefficient above all on the assumption that electrons and holes have the same relaxation time. At 900 K the two sets disagree even in its sign, so the bands alone don't settle it. At 900 K they hold only for a perfect crystal, since a real one's defects can outnumber so few carriers. At 300 and 600 K so few carriers cross the gap that they aren't given."]}, "run_times": {"this_property": ["r²SCAN+SOC single point with band energies, 4 runs (16 atoms, 48 k-points): from 12 s (bands at 27 k-points) to 52 s (bands at 233 k-points) on 16 vCPUs, summing to 1.8 min.", "BoltzTraP2, band interpolation and Boltzmann transport, 3 runs (16 atoms, 13 bands): from 17 s (238 irreducible k-points) to 28 s (363 irreducible k-points) on 4 vCPUs (AMD EPYC), summing to 69 s.", "BoltzTraP2, band interpolation and search for valleys (16 atoms, 13 bands, 136 irreducible k-points): 3 s on 4 vCPUs (AMD EPYC).", "Together these used 34 vCPU-minutes."]}}